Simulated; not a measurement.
{"series": "Ta adatoms on faces of W", "what_changes": "the face", "about": "These values are gathered from the members' own records, and the series may have further members that aren't given here. A pair of members is compared in the methods that have both. The methods disagree on it if two put it in opposite orders, each by more than any stated margin, and it's otherwise too close to tell if one is within that margin. Signs are counted likewise. A percentage is null where the mean size is within the margin. Agreement between methods doesn't show that they're right.", "quantities": [{"quantity": "barrier for hopping, in the easiest direction, in eV", "methods_and_checks": ["Plane-wave PAW in the DFT code. Sites and paths were searched on a learned potential that was corrected to each member's first method, and were converged in every semilocal one, while any hybrid's values are single points. A barrier for hopping is the highest saddle on the lowest route that was found from the adatom's lowest site to a copy of it, less that site's energy. On flat faces, mostly of metals, r²SCAN+rVV10's barriers have a median error of 26% against 87 measurements, which misses our mark of 20%."], "members": [{"member": "W(100)", "note": "Its own record lists a doubt.", "r²SCAN+rVV10": 1.691, "PBEsol": 1.782, "RPBE": 1.761}, {"member": "W(110)", "r²SCAN+rVV10": 0.742, "PBEsol": 0.75, "RPBE": 0.718}, {"member": "W(211)", "note": "Its own record lists a doubt.", "PBEsol": 0.705, "r²SCAN+rVV10": 0.716, "RPBE": 0.684}], "agreement": {"margin": 0.02, "all methods": {"on_each_member's_sign": {"agree": 3, "disagree": 0}, "on_each_pair's_order": {"agree": 3, "disagree": 0}}, "PBEsol against r²SCAN+rVV10": {"on_each_member's_sign": {"agree": 3, "disagree": 0}, "on_each_pair's_order": {"agree": 3, "disagree": 0}, "mean_difference": 0.0293, "mean_absolute_difference_as_percent_of_the_mean_size": 3.5, "mean_absolute_difference_in_changes_between_members_as_percent_of_their_mean_size": 10.5}, "RPBE against r²SCAN+rVV10": {"on_each_member's_sign": {"agree": 3, "disagree": 0}, "on_each_pair's_order": {"agree": 3, "disagree": 0}, "mean_difference": 0.00467, "mean_absolute_difference_as_percent_of_the_mean_size": 4.0, "mean_absolute_difference_in_changes_between_members_as_percent_of_their_mean_size": 10.5}}}, {"quantity": "barrier for hopping, in any other direction, in eV", "methods_and_checks": ["Plane-wave PAW in the DFT code. Sites and paths were searched on a learned potential that was corrected to each member's first method, and were converged in every semilocal one, while any hybrid's values are single points. A barrier for hopping is the highest saddle on the lowest route that was found from the adatom's lowest site to a copy of it, less that site's energy. On flat faces, mostly of metals, r²SCAN+rVV10's barriers have a median error of 26% against 87 measurements, which misses our mark of 20%."], "members": [{"member": "W(100)", "note": "Its own record lists a doubt.", "r²SCAN+rVV10": 1.748, "PBEsol": 1.799, "RPBE": 1.791}, {"member": "W(211)", "note": "Its own record lists a doubt.", "PBEsol": 3.274, "r²SCAN+rVV10": 3.241, "RPBE": 2.996}], "agreement": {"margin": 0.02, "all methods": {"on_each_member's_sign": {"agree": 2, "disagree": 0}, "on_each_pair's_order": {"agree": 1, "disagree": 0}}, "PBEsol against r²SCAN+rVV10": {"on_each_member's_sign": {"agree": 2, "disagree": 0}, "on_each_pair's_order": {"agree": 1, "disagree": 0}, "mean_difference": 0.042, "mean_absolute_difference_as_percent_of_the_mean_size": 1.7, "mean_absolute_difference_in_changes_between_members_as_percent_of_their_mean_size": 1.2}, "RPBE against r²SCAN+rVV10": {"on_each_member's_sign": {"agree": 2, "disagree": 0}, "on_each_pair's_order": {"agree": 1, "disagree": 0}, "mean_difference": -0.101, "mean_absolute_difference_as_percent_of_the_mean_size": 5.8, "mean_absolute_difference_in_changes_between_members_as_percent_of_their_mean_size": 19.3}}}, {"quantity": "barrier for exchange with a surface atom, in eV", "methods_and_checks": ["Plane-wave PAW in the DFT code. Sites and paths were searched on a learned potential that was corrected to each member's first method, and were converged in every semilocal one, while any hybrid's values are single points. In an exchange the adatom takes a surface atom's place, and that atom becomes the adatom. On flat faces, mostly of metals, r²SCAN+rVV10's barriers have a median error of 26% against 87 measurements, which misses our mark of 20%."], "members": [{"member": "W(100)", "note": "Its own record lists a doubt.", "r²SCAN+rVV10": 2.21, "PBEsol": 1.974, "RPBE": 2.095}, {"member": "W(211)", "note": "Its own record lists a doubt.", "PBEsol": 1.981, "r²SCAN+rVV10": 2.08, "RPBE": 1.911}], "agreement": {"margin": 0.02, "all methods": {"on_each_member's_sign": {"agree": 2, "disagree": 0}, "on_each_pair's_order": {"agree": 0, "disagree": 0, "too_close_to_tell": 1}}, "PBEsol against r²SCAN+rVV10": {"on_each_member's_sign": {"agree": 2, "disagree": 0}, "on_each_pair's_order": {"agree": 0, "disagree": 0, "too_close_to_tell": 1}, "mean_difference": -0.167, "mean_absolute_difference_as_percent_of_the_mean_size": 7.8, "mean_absolute_difference_in_changes_between_members_as_percent_of_their_mean_size": 105.4}, "RPBE against r²SCAN+rVV10": {"on_each_member's_sign": {"agree": 2, "disagree": 0}, "on_each_pair's_order": {"agree": 1, "disagree": 0}, "mean_difference": -0.142, "mean_absolute_difference_as_percent_of_the_mean_size": 6.6, "mean_absolute_difference_in_changes_between_members_as_percent_of_their_mean_size": 41.5}}}, {"quantity": "adsorption energy, in eV", "methods_and_checks": ["Plane-wave PAW in the DFT code. Sites and paths were searched on a learned potential that was corrected to each member's first method, and were converged in every semilocal one, while any hybrid's values are single points. An adsorption energy is from the clean slab and the free atom, and is negative where the atom binds. Against 26 measured adsorption energies of metal atoms, nearly all on metals, r²SCAN+rVV10's median error is 26% (0.53 eV; always guessing the measured median gives 15%), and it binds too strongly in 21. That misses our mark of 10%."], "members": [{"member": "W(100)", "note": "Its own record lists a doubt.", "r²SCAN+rVV10": -8.282, "PBEsol": -9.047, "RPBE": -7.546}, {"member": "W(110)", "r²SCAN+rVV10": -7.47, "PBEsol": -8.028, "RPBE": -6.774}, {"member": "W(211)", "note": "Its own record lists a doubt.", "PBEsol": -8.689, "r²SCAN+rVV10": -8.058, "RPBE": -7.275}], "agreement": {"margin": 0.02, "all methods": {"on_each_member's_sign": {"agree": 3, "disagree": 0}, "on_each_pair's_order": {"agree": 3, "disagree": 0}}, "PBEsol against r²SCAN+rVV10": {"on_each_member's_sign": {"agree": 3, "disagree": 0}, "on_each_pair's_order": {"agree": 3, "disagree": 0}, "mean_difference": -0.651, "mean_absolute_difference_as_percent_of_the_mean_size": 8.2, "mean_absolute_difference_in_changes_between_members_as_percent_of_their_mean_size": 25.5}, "RPBE against r²SCAN+rVV10": {"on_each_member's_sign": {"agree": 3, "disagree": 0}, "on_each_pair's_order": {"agree": 3, "disagree": 0}, "mean_difference": 0.738, "mean_absolute_difference_as_percent_of_the_mean_size": 9.3, "mean_absolute_difference_in_changes_between_members_as_percent_of_their_mean_size": 10.7}}}]}